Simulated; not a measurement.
{"formula": "Ba3Bi2O", "space_group": "Pbam", "property": "spin–orbit splittings at the band edges", "method": {"name": "r²SCAN with spin–orbit coupling", "program": "dft", "known_error": "In our tests on 11 semiconductors with no atom heavier than tellurium, r²SCAN's split-off energies were typically 5% under the measured ones (in Carrier and Wei, arXiv:cond-mat/0403409), while its gaps are usually too narrow, and its spin splittings have had only one test against measurement (Sakano et al., arXiv:1205.3005)."}, "notes": ["The bands, and so the gap, were made self-consistent with spin–orbit coupling, with no atom moved.", "The crystal has an inversion, which with time reversal keeps every level twofold, so no band's spins are split.", "Coordinates of k are in the reciprocal axes of the conventional cell.", "The remaining notes are on the crystal's structure and ground state.", "The ground state's band edges weren't searched for again with spin–orbit coupling, so its gap with that may be too wide. The ground state's two gaps alone don't show whether spin–orbit coupling has inverted the bands.", "Without spin–orbit coupling, the gap in r²SCAN+rVV10 of a compound of Pb, Bi or Po can be far wider than the real one, as it is in PbTe and Bi₂Te₃.", "With spin–orbit coupling a gap in r²SCAN+rVV10 is usually too narrow, unless the bands are inverted, so it needn't be nearer the real one than the gap without."], "caution": "Some of these results are doubtful; see the notes after them.", "structure": {"cell": {"a": 12.649, "b": 12.973, "c": 5.121}, "sites": [["Ba", "4g", 0.0325, 0.1702, 0], ["Ba", "4g", 0.1795, 0.5179, 0], ["Ba", "4h", 0.2445, 0.7357, 0.5], ["Bi", "4h", 0.0136, 0.3837, 0.5], ["Bi", "4h", 0.1162, 0.974, 0.5], ["O", "4g", 0.2291, 0.1892, 0]], "relaxed_in": "r²SCAN+rVV10", "starting_structure": "a guess, made by putting other elements into another crystal's structure, and relaxing or resizing it with learned potentials"}, "values": {"r²SCAN_gap_without_the_coupling_eV": 0.42, "r²SCAN_gap_with_the_coupling_eV": 0.22, "valence_top_at": "Γ", "conduction_bottom_at": "near k = (0.29, 0.42, 0)", "valence_spin_splitting_meV": 0, "valence_spin_splitting_coefficient_α_eV_Å": 0, "conduction_spin_splitting_meV": 0, "conduction_spin_splitting_coefficient_α_eV_Å": 0}, "ground_state": {"method": "r²SCAN+rVV10", "program": "dft", "energy_above_hull_meV_per_atom": 28, "magnetic_order": "none"}, "notes_on_the_results": {"notes": ["In so narrow a gap the coupling may have inverted the bands, which this calculation doesn't check.", "Without the coupling, neither edge is a threefold level that lies clear of the other bands, so no split-off energy is given."]}, "run_times": {"this_property": ["r²SCAN single point (24 atoms, 12 k-points): 30 s on 4 vCPUs (AMD EPYC).", "r²SCAN single point (24 atoms, 60 k-points): 18 s on 16 vCPUs (AMD EPYC).", "r²SCAN single point with band energies, 5 runs (24 atoms, 36 k-points): from 14 s (bands at 10 k-points) to 40 s (bands at 62 k-points) on 16 vCPUs (AMD EPYC), summing to 2.2 min.", "r²SCAN+SOC single point with band energies (24 atoms, 24 k-points, with a search for the band edges over many further k-points): 42 s on 16 vCPUs (AMD EPYC).", "Together these used 53 vCPU-minutes."]}}